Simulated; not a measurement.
{"formula": "BaCu5Ga2", "space_group": "Immm", "property": "orbital make-up of the electronic states", "method": {"name": "r²SCAN, with Löwdin's projections of the states", "program": "our DFT code", "known_error": "In our tests on 61 crystals, our DFT code and VASP agreed within 0.05 eV on a centre and 1 point on a share nine times in ten, but another choice of orbitals often changes a share by 10 to 60% of itself, and typically moves a centre by 0.1 eV, or by 0.3 for an early metal's d and 0.7 for a metal's p."}, "notes": ["Our DFT code projects the states on free atoms' orbitals, made orthogonal by Löwdin's method, and our own script averages over energy, so counts and shares are approximate.", "A shell's centre is the mean energy of the middle 80% of its filled states, over all its element's atoms, and its marks are the means around their 10% and 90% points. Its count includes its share of the bonds, so a formally empty shell has one too.", "Energies are from the Fermi level, and states are counted down to −12 eV, or −17 for Ba 5p, Ga 4s and Ga 4p. A shell may have gaps between its marks, so its centre is a mean and needn't be a level. Weight in a distant band can pull a mark far out, and the centre too.", "Densities of states are of both spins, and are converged to about 5%, except beside narrow peaks and in dips. Those at the Fermi level are averaged over about 0.1 eV, so beside a steep edge they take in its tail.", "The rest of the states lies in shells that aren't named, such as most elements' outer s, or in no orbital, as between the atoms. Most metals' empty p shells aren't projected on, so their neighbours' counts and shares take in part of that weight.", "The empty d shell of Ba is projected on for the shares, and not for the counts.", "The d shell of Ba is wide enough to take in part of the neighbours' states, so its weight at the Fermi level can be too high.", "These states are calculated without spin–orbit coupling, which would split Ba 5p."], "values": {"filled_shells": {"Ba 5p": {"electrons_per_atom": 5.9, "centre_eV": -13.11, "lower_mark_eV": -13.3, "upper_mark_eV": -11.6}, "Cu 3d": {"electrons_per_atom": 9.8, "centre_eV": -2.95, "lower_mark_eV": -3.9, "upper_mark_eV": -2.1}, "Ga 4s": {"electrons_per_atom": 1.5, "centre_eV": -6.29, "lower_mark_eV": -8.4, "upper_mark_eV": -1.6}, "Ga 4p": {"electrons_per_atom": 2.8, "centre_eV": -2.57, "lower_mark_eV": -6.1, "upper_mark_eV": -0.3}}, "states_at_the_fermi_level_per_eV_per_atom": 0.45, "mean_states_per_eV_per_atom_in_ranges_from_the_fermi_level": {"−1.5 to 0 eV": 0.47, "−0.3 to 0 eV": 0.5, "0 to 0.3 eV": 0.43, "0 to 1.5 eV": 0.38}, "shares_at_the_fermi_level_percent": {"Ga 4p": 41, "Ba 5d": 18, "Cu 3d": 16, "Ga 4s": 4, "the rest": 21}, "states_at_the_fermi_level_per_eV_per_atom_of_its_element": {"Ba 5d": 0.66, "Cu 3d": 0.11, "Ga 4s": 0.071, "Ga 4p": 0.73}}, "structure": {"cell": {"a": 4.094, "b": 6.742, "c": 9.961}, "sites": [["Ba", "2a", 0, 0, 0], ["Cu", "2d", 0.5, 0, 0.5], ["Cu", "8l", 0, 0.1758, 0.3646], ["Ga", "4j", 0.5, 0, 0.2596]], "relaxed_in": "r²SCAN", "starting_structure": "a calculated one from the Alexandria database"}, "ground_state": {"method": "r²SCAN", "program": "our DFT code", "energy_above_hull_meV_per_atom": 178, "magnetic_order": "none"}, "notes_on_the_results": {"notes": ["Within 1.5 eV of the Fermi level the density of states, per eV and atom and averaged over about 0.1 eV, is highest (0.58) at −1.00 eV. It stays above half of that from −1.83 to +1.38 eV, which reaches beyond those 1.5 eV. Within 1.5 eV of the Fermi level it is lowest (0.28) at the upper end of that range."]}, "run_times": {"this_property": ["Our DFT code, r²SCAN single point with density of states, 2 runs (8 atoms, 10×10×10 k-mesh, 19×19×19 k-mesh for the density of states): 74 to 82 s each on 16 vCPUs (Intel Xeon).", "Of these, the runs added for the analysis of the shells (methods run: r²SCAN) used 22 vCPU-minutes.", "Of these, the runs added for the analysis of the Fermi level (methods run: r²SCAN) used 20 vCPU-minutes.", "A calculation may also rest on runs that weren't added for it."]}}